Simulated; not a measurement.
{"formula": "BaCo2Ga3Al6", "space_group": "P6/mmm", "property": "Bader charges", "method": {"name": "r²SCAN, with Bader's analysis of the density", "program": "our DFT code", "known_error": "In our tests on over 100 crystals, our DFT code's and VASP's mean charges of an element differed by 0.01 e in the median, and by about 0.3 e at most, in perchlorates, where our DFT code's match a calculation with all the electrons."}, "notes": ["A Bader charge is not an oxidation state: in a salt it's usually smaller, and in an alloy it also counts how the atoms share the space.", "Our own script averages the atoms' charges, and gives any maximum of the density on a bond between two like atoms of a non-metal or metalloid to those atoms.", "Electrons between the atoms, as in an electride, count as an atom's unless the density has a maximum there.", "The remaining notes are on the crystal's structure and ground state.", "r²SCAN puts the magnetic metals Cr, Fe and Co too low in energy beside many of their compounds, so one that has been made can seem unstable, most of all where that element is among its competing phases."], "structure": {"cell": {"a": 7.89, "c": 3.933}, "sites": [["Ba", "1a", 0, 0, 0], ["Co", "2c", "1/3", "2/3", 0], ["Ga", "3f", 0.5, 0, 0], ["Al", "6m", 0.216, 0.432, 0.5]], "relaxed_in": "r²SCAN", "starting_structure": "a calculated one from the Open Quantum Materials Database"}, "values": {"mean_charges_e": {"Ba": 1.18, "Co": -2.6, "Ga": -0.31, "Al": 0.83}, "mean_basin_volumes_Å3": {"Ba": 26.9, "Co": 22.1, "Ga": 18.0, "Al": 14.5}}, "ground_state": {"method": "r²SCAN", "program": "our DFT code", "energy_above_hull_meV_per_atom": 65, "magnetic_order": "none"}, "run_times": {"this_property": ["Our DFT code, r²SCAN single point with Bader charges (12 atoms, 637 k-points): 97 s on 4 vCPUs (AMD EPYC)."]}}